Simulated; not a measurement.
{"material": "amorphous SiO₂/largely crystalline HfO₂ with an oxide layer of 75% Ga and 25% Sc", "family": "dipole layers between amorphous silica and largely crystalline hafnia", "design": {"dopant": "Sc", "codopant": "Ga", "share": 75}, "added_cations_1e14_per_cm2": {"Ga": 5.44, "Sc": 1.81}, "method": "Learned potentials made this structure. NEP89 quenched the two films, and PET-MAD relaxed them, and then, with every mass set to 25 u, melted the middle of the stack at 5000 K, held it at 3200 K for 4.5 ps, cooled it to 1400 K in 9 ps and then to 100 K, and relaxed it. r²SCAN at 500 eV (PAW, Γ point, dipole correction) then relaxed it for up to 12 steps, towards 0.12 eV/Å. Atoms tagged 0 stayed where the potentials put them, and those tagged 2 moved as one body. The undoped stacks' and crystalline oxides' values were calculated beforehand in the DFT code, with the same PAW files. A threshold shift is the vacuum step of a blank, which is the same stack with a layer of HfO₂, less this stack's.", "check_against_measurements": "This method missed its check: for six elements, differences between mean shifts were 0.32 V off, where 0.25 was allowed and predicting no change gives 0.44. That supports a large change's direction, and not its size. The other quantities are unchecked. No measured shift was compared for Ga. Measured with Sc alone, in other stacks: −0.05 V for a whole film of its oxide, with fixed charge taken out (Adachi et al., ECS Transactions 11(4), 157, 2007).", "limits": "There is no silicon channel, gate metal or fixed charge, and the layer was put at the interface by hand. The potentials have no explicit long-range electrostatics. PET-MAD's energies favour large dipoles more than r²SCAN's do, so it probably exaggerates differences between layers. The slab's free faces can set its gap. The melt's height is fixed by an assumed volume for each oxide, which the added thickness mostly repeats.", "note": "This is one small glass. Its step scatters from glass to glass by 0.6 to 1.2 V, depending on the layer, so only the mean of many is a prediction. A state's shares are as the DFT code divides it among the atoms, and another division would give other shares.", "zero_of_the_shifts": "The blank only adds HfO₂ to HfO₂, which should shift nothing, yet its vacuum step lies 0.26 ± 0.05 V from that of the stack with no layer, for an unknown cause. So the zero of these shifts is unsure by about that much, and those from the blank were mostly more negative than the measured ones.", "threshold_shift_of_all_cells_V": {"mean": 0.043, "standard_error": 0.068, "cells": 127, "mean_from_the_stack_with_no_layer": 0.308}, "r2SCAN": {"vacuum_step_hafnia_less_silica_eV": -2.207, "slab_gap_eV": 4.013, "highest_filled_state_shares": {"O": 0.94, "Si": 0.0, "Hf": 0.03, "Sc": 0.0, "Ga": 0.02}, "lowest_empty_state_shares": {"O": 0.42, "Si": 0.0, "Hf": 0.55, "Sc": 0.01, "Ga": 0.02}, "threshold_shift_V": 1.459, "largest_force_left_eV_per_angstrom": 0.058, "dopants": {"Ga": {"effective_coordination_number": 4.09, "oxygen_bond_angstrom": 1.867, "share_of_its_oxygens_on_Si": 0.45, "share_of_its_oxygens_on_Hf": 0.68}, "Sc": {"effective_coordination_number": 4.57, "oxygen_bond_angstrom": 2.04, "share_of_its_oxygens_on_Si": 0.36, "share_of_its_oxygens_on_Hf": 0.82}}, "Si_O_Si_bridges": 40, "oxygens_on_one_Si": 16, "O_O_bonds": 0}, "structure_from_the_learned_potentials": {"cell_angstrom": [10.5, 10.5, 28.0], "elements": "O Si Si O Si Si O O O O O O O O Si Si O Si O O Si O Si O O O O O O O O O Si Si Si Si O Si O O O O O O O O O Si Si Si O O Si O Si Si Si O O Si O Si O O O O O O O O Si O O O O Hf O Hf Hf O O Hf O O Hf O O O O O O O O O Hf O O O O Hf Hf O Hf Hf Hf O O Hf O Hf O O Hf Hf Hf O Hf O Hf Hf O Hf O O O O O O O O O O O O Hf O O Hf O O Hf Hf O O O O O O Sc Sc Ga Ga Ga Ga O O O O Ga Ga O O O O", "tags": "00111101010010011110101010000111100000111001111110000100010111100000100121211221211121122222111212121221122221222221121211111112212111122221121211111111111111111111", "positions_angstrom": [[3.792, 8.636, 7.493], [7.759, 6.128, 5.76], [9.218, 1.149, 9.234], [5.137, 10.238, 11.782], [10.442, 8.806, 8.756], [2.037, 9.646, 10.941], [2.529, 9.743, 5.564], [4.103, 4.987, 9.658], [0.84, 8.974, 7.367], [9.672, 7.381, 8.771], [9.82, 1.981, 7.896], [0.315, 0.647, 5.876], [0.922, 8.876, 10.068], [5.934, 2.507, 5.47], [5.158, 8.145, 8.234], [4.513, 3.515, 13.438], [7.219, 5.633, 11.664], [3.17, 1.183, 8.901], [3.466, 3.986, 14.594], [5.305, 6.587, 7.852], [10.428, 6.366, 13.074], [7.894, 6.068, 7.371], [4.222, 3.518, 10.332], [7.062, 10.428, 5.424], [5.663, 2.862, 9.939], [6.581, 5.103, 5.312], [7.075, 1.338, 7.622], [5.059, 8.904, 5.187], [7.426, 7.683, 5.351], [5.103, 8.436, 9.822], [1.508, 0.074, 12.145], [7.638, 1.335, 9.805], [8.648, 5.007, 11.282], [0.003, 4.905, 5.899], [1.467, 10.311, 6.649], [2.9, 5.617, 5.693], [6.392, 8.9, 7.492], [5.436, 4.038, 5.777], [6.492, 6.97, 14.832], [5.364, 7.638, 12.389], [8.931, 3.664, 12.184], [0.161, 3.307, 5.746], [8.515, 2.015, 5.573], [4.146, 3.852, 11.909], [1.388, 5.639, 13.262], [9.842, 6.08, 11.618], [3.014, 2.563, 9.791], [5.6, 0.687, 13.034], [6.214, 1.685, 8.947], [7.073, 1.446, 6.003], [10.377, 5.223, 7.498], [4.625, 1.343, 8.201], [3.629, 8.592, 5.857], [8.757, 4.947, 9.635], [6.535, 8.962, 5.853], [9.963, 1.967, 6.276], [4.356, 5.309, 8.117], [1.518, 2.462, 13.197], [9.2, 5.596, 5.178], [2.019, 7.049, 17.155], [3.021, 10.466, 9.948], [4.731, 8.691, 11.392], [9.408, 10.055, 8.857], [1.372, 5.433, 5.225], [4.016, 4.548, 5.106], [2.956, 5.472, 7.318], [5.168, 4.098, 7.392], [2.117, 0.875, 7.722], [3.82, 6.838, 14.769], [3.246, 7.139, 5.285], [9.157, 5.873, 8.351], [6.714, 1.74, 12.609], [4.304, 7.378, 22.894], [6.316, 9.146, 16.966], [0.807, 10.192, 22.849], [4.964, 5.69, 15.73], [7.796, 6.271, 19.219], [0.806, 3.572, 21.359], [4.307, 8.824, 21.372], [1.228, 7.158, 15.751], [6.058, 4.987, 20.878], [2.457, 4.724, 18.758], [7.834, 9.287, 19.141], [1.053, 0.861, 18.407], [4.305, 3.571, 21.361], [6.4, 1.494, 17.789], [9.258, 3.837, 17.249], [6.058, 10.237, 20.888], [0.805, 4.937, 22.834], [7.804, 10.191, 22.848], [7.808, 4.938, 22.834], [2.556, 4.986, 20.878], [7.749, 3.725, 19.169], [4.117, 0.873, 18.703], [4.442, 2.354, 17.412], [7.803, 2.134, 22.89], [3.071, 8.534, 11.641], [7.803, 7.378, 22.893], [4.386, 3.976, 19.198], [6.055, 6.233, 22.464], [2.566, 9.968, 18.781], [4.304, 2.132, 22.892], [0.806, 8.825, 21.374], [2.468, 0.952, 14.47], [9.766, 7.626, 15.424], [2.556, 2.457, 21.077], [9.556, 7.711, 21.082], [7.806, 8.824, 21.373], [9.554, 10.237, 20.892], [6.213, 4.95, 18.787], [6.055, 7.71, 21.081], [2.555, 10.238, 20.89], [9.555, 6.232, 22.464], [9.554, 0.99, 22.473], [2.555, 6.233, 22.464], [1.054, 6.252, 18.29], [0.517, 2.59, 17.186], [0.806, 2.134, 22.889], [9.833, 10.197, 18.646], [6.055, 0.986, 22.471], [5.827, 10.269, 14.314], [5.912, 10.21, 18.678], [5.898, 6.431, 17.436], [0.725, 1.07, 15.609], [0.629, 3.83, 19.148], [5.728, 4.561, 13.92], [0.837, 3.813, 15.726], [9.555, 2.458, 21.079], [4.31, 10.19, 22.846], [8.396, 9.123, 14.838], [4.307, 4.937, 22.834], [4.399, 8.985, 19.303], [5.853, 3.884, 16.935], [0.782, 8.989, 19.329], [9.499, 5.25, 18.632], [9.556, 4.986, 20.877], [6.054, 2.458, 21.078], [7.804, 3.573, 21.36], [2.556, 7.712, 21.082], [2.538, 3.113, 17.629], [9.309, 0.44, 15.385], [2.556, 0.988, 22.472], [9.089, 6.671, 17.07], [0.806, 7.378, 22.893], [9.186, 1.286, 17.396], [4.388, 1.817, 13.46], [3.242, 5.895, 17.222], [9.823, 9.328, 16.849], [2.371, 7.774, 13.871], [7.507, 7.644, 17.817], [8.198, 2.437, 13.33], [6.344, 6.265, 13.069], [6.533, 8.847, 15.116], [7.756, 2.637, 17.121], [10.204, 1.58, 10.433], [3.662, 1.35, 15.971], [2.701, 9.583, 14.418], [2.564, 8.514, 17.454], [1.618, 4.065, 14.154], [0.305, 1.488, 12.116], [8.044, 2.106, 15.252], [0.298, 7.924, 13.461], [9.341, 6.05, 14.248], [9.503, 1.079, 13.397]]}, "structure_after_r2SCAN": {"cell_angstrom": [10.5, 10.5, 28.0], "elements": "O Si Si O Si Si O O O O O O O O Si Si O Si O O Si O Si O O O O O O O O O Si Si Si Si O Si O O O O O O O O O Si Si Si O O Si O Si Si Si O O Si O Si O O O O O O O O Si O O O O Hf O Hf Hf O O Hf O O Hf O O O O O O O O O Hf O O O O Hf Hf O Hf Hf Hf O O Hf O Hf O O Hf Hf Hf O Hf O Hf Hf O Hf O O O O O O O O O O O O Hf O O Hf O O Hf Hf O O O O O O Sc Sc Ga Ga Ga Ga O O O O Ga Ga O O O O", "tags": "00111101010010011110101010000111100000111001111110000100010111100000100121211221211121122222111212121221122221222221121211111112212111122221121211111111111111111111", "positions_angstrom": [[3.792, 8.636, 7.493], [7.759, 6.128, 5.76], [9.203, 1.126, 9.195], [5.137, 10.204, 11.705], [10.431, 8.799, 8.743], [2.058, 9.621, 10.902], [2.529, 9.743, 5.564], [4.095, 4.987, 9.655], [0.84, 8.974, 7.367], [9.668, 7.371, 8.795], [9.82, 1.981, 7.896], [0.315, 0.647, 5.876], [0.91, 8.88, 10.06], [5.934, 2.507, 5.47], [5.158, 8.145, 8.234], [4.529, 3.416, 13.332], [7.257, 5.596, 11.555], [3.171, 1.175, 8.887], [3.529, 3.9, 14.531], [5.305, 6.587, 7.852], [10.471, 6.24, 12.884], [7.894, 6.068, 7.371], [4.184, 3.505, 10.291], [7.062, 10.428, 5.424], [5.634, 2.841, 9.949], [6.581, 5.103, 5.312], [7.075, 1.338, 7.622], [5.059, 8.904, 5.187], [7.426, 7.683, 5.351], [5.125, 8.402, 9.812], [1.558, 0.064, 12.119], [7.639, 1.341, 9.798], [8.658, 4.914, 11.169], [0.003, 4.905, 5.899], [1.467, 10.311, 6.649], [2.9, 5.617, 5.693], [6.392, 8.9, 7.492], [5.436, 4.038, 5.777], [6.526, 6.825, 14.716], [5.443, 7.635, 12.361], [8.935, 3.577, 12.067], [0.161, 3.307, 5.746], [8.515, 2.015, 5.573], [4.057, 3.826, 11.863], [1.439, 5.536, 13.095], [9.908, 5.94, 11.429], [2.977, 2.556, 9.755], [5.596, 0.648, 12.943], [6.208, 1.686, 8.94], [7.073, 1.446, 6.003], [10.377, 5.223, 7.498], [4.625, 1.343, 8.201], [3.629, 8.592, 5.857], [8.719, 4.852, 9.537], [6.535, 8.962, 5.853], [9.963, 1.967, 6.276], [4.356, 5.309, 8.117], [1.511, 2.433, 13.092], [9.2, 5.596, 5.178], [2.002, 6.83, 16.919], [3.042, 10.449, 9.928], [4.753, 8.654, 11.361], [9.374, 10.029, 8.823], [1.372, 5.433, 5.225], [4.016, 4.548, 5.106], [2.956, 5.472, 7.318], [5.168, 4.098, 7.392], [2.117, 0.875, 7.722], [3.86, 6.701, 14.554], [3.246, 7.139, 5.285], [9.157, 5.873, 8.351], [6.672, 1.738, 12.525], [4.295, 7.122, 22.62], [6.284, 8.93, 16.735], [0.798, 9.936, 22.575], [4.939, 5.516, 15.54], [7.797, 5.996, 18.94], [0.797, 3.316, 21.085], [4.298, 8.568, 21.098], [1.208, 6.958, 15.527], [6.049, 4.731, 20.603], [2.459, 4.484, 18.491], [7.83, 9.029, 18.874], [1.034, 0.643, 18.179], [4.296, 3.316, 21.087], [6.38, 1.259, 17.555], [9.249, 3.67, 17.019], [6.049, 9.981, 20.613], [0.796, 4.682, 22.56], [7.795, 9.936, 22.574], [7.799, 4.683, 22.56], [2.547, 4.73, 20.604], [7.7, 3.409, 18.9], [4.109, 0.637, 18.447], [4.437, 2.128, 17.168], [7.794, 1.878, 22.616], [3.092, 8.488, 11.584], [7.794, 7.123, 22.618], [4.375, 3.732, 18.942], [6.046, 5.978, 22.19], [2.558, 9.751, 18.508], [4.295, 1.876, 22.618], [0.797, 8.57, 21.1], [2.412, 0.791, 14.244], [9.763, 7.503, 15.192], [2.548, 2.202, 20.802], [9.547, 7.455, 20.808], [7.797, 8.569, 21.099], [9.546, 9.982, 20.618], [6.205, 4.697, 18.535], [6.046, 7.455, 20.807], [2.546, 9.982, 20.615], [9.546, 5.977, 22.19], [9.545, 0.735, 22.199], [2.546, 5.978, 22.19], [1.044, 6.041, 18.059], [0.509, 2.402, 16.975], [0.797, 1.878, 22.614], [9.834, 9.974, 18.385], [6.046, 0.731, 22.197], [5.85, 10.23, 14.218], [5.895, 9.982, 18.426], [5.817, 6.218, 17.275], [0.687, 0.965, 15.389], [0.623, 3.622, 18.897], [5.775, 4.432, 13.766], [0.898, 3.754, 15.641], [9.546, 2.203, 20.804], [4.301, 9.934, 22.572], [8.364, 8.986, 14.612], [4.298, 4.682, 22.56], [4.384, 8.744, 19.042], [5.847, 3.668, 16.695], [0.775, 8.754, 19.057], [9.541, 5.088, 18.352], [9.548, 4.73, 20.602], [6.045, 2.203, 20.804], [7.796, 3.317, 21.085], [2.547, 7.456, 20.808], [2.532, 2.84, 17.442], [9.274, 0.306, 15.171], [2.547, 0.733, 22.198], [9.098, 6.539, 16.838], [0.797, 7.122, 22.619], [9.162, 1.094, 17.206], [4.351, 1.734, 13.322], [3.209, 5.668, 16.964], [9.899, 9.193, 16.553], [2.382, 7.625, 13.702], [7.44, 7.397, 17.558], [8.19, 2.372, 13.215], [6.367, 6.171, 12.957], [6.504, 8.708, 14.88], [7.744, 2.455, 16.98], [10.248, 1.527, 10.349], [3.627, 1.162, 15.735], [2.634, 9.419, 14.304], [2.577, 8.282, 17.206], [1.667, 4.006, 14.064], [0.311, 1.483, 12.021], [8.041, 1.983, 15.101], [0.305, 7.807, 13.256], [9.367, 5.904, 14.031], [9.471, 0.981, 13.221]]}, "run_times": ["melt and quench of 2 cells with the learned potential PET-MAD, 64 runs (164 atoms): 2,055 to 5,384 s each on 4 vCPUs (AMD EPYC, Intel Xeon).", "r²SCAN relaxation, 128 runs (164 atoms): 103 to 858 s each on 16 vCPUs (AMD EPYC, Intel Xeon).", "HSE06 single point, 4 runs (164 atoms): 388 to 704 s each on 16 vCPUs (AMD EPYC, Intel Xeon)."]}